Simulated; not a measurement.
{"formula": "HfTiCu2Sn4", "space_group": "P4mm", "property": "optical response and colour of a metal", "method": {"name": "r²SCAN", "program": "dft", "known_error": "In our tests on 21 metals, its reflectance near 633 nm missed the measured one by 4 percentage points in the median, but by 19 to 28 in copper, TiN and AuAl₂, and in an earlier test by 38 in VN."}, "notes": ["The spectrum is that of independent particles, without local fields or spin–orbit coupling. The free electrons' damping isn't calculated, but taken as 0.1 eV. The transitions between bands are smeared by 0.1 eV, and their lifetimes, which would smooth peaks and dips, are left out.", "A reflectance is a flat surface's at normal incidence, and the colour is that of its mirror reflection in daylight. They and ε are means over polarisations. The film is free-standing and has that mean ε, and the sunlight is AM1.5G. The sphere is far smaller than the wavelength, and a value for a range is a mean over photon energy.", "r²SCAN puts the filled d bands of Cu too high, so any transitions from them begin too low, in a true metal by some tenths of an eV.", "The lowest plasmon is taken as the first energy at which ε₁ rises through zero with an ε₂ under 2, or under 5 if that zero is sharp. The strongest peak of energy loss can lie far higher. Over 8 eV ε₁ often grazes zero, so the plasmon can be many eV wide, and another zero could have counted. Its energy hasn't been tested against measurement.", "The remaining notes are on the crystal's structure and ground state.", "r²SCAN puts grey tin, the reference for Sn, about 0.1 eV per atom too far below white tin, the metal (against the real difference in Mehl et al., arXiv:2010.07168). So a metal's formation energy can be about 0.1 eV too high for each Sn atom, as our fit to measured intermetallics also finds, with a wide scatter. That changes its energy above the hull only where elemental Sn is a competing phase."], "structure": {"cell": {"a": 4.121, "c": 9.039}, "sites": [["Hf", "1a", 0, 0, 0], ["Ti", "1b", 0.5, 0.5, 0.5009], ["Cu", "2c", 0.5, 0, 0.7468], ["Sn", "1a", 0, 0, 0.57], ["Sn", "1b", 0.5, 0.5, 0.9245], ["Sn", "2c", 0.5, 0, 0.2567]], "relaxed_in": "r²SCAN", "starting_structure": "a calculated one from the Open Quantum Materials Database"}, "values": {"unscreened_plasma_energy_of_free_electrons_eV": 4.01, "least_unscreened_plasma_energy_over_polarisations_eV": 3.3, "polarisation_of_plasmon_and_onset": "across c", "lowest_plasmon_eV": 14.81, "interband_onset_eV": null, "reflectance_percent": {"450 nm": 55, "550 nm": 55, "633 nm": 56, "650 nm": 56}, "permittivity_at_633_nm": {"ε1": 3.4, "ε2": 27}, "interband_ε2": {"0.5 eV": 50, "0.75 eV": 35, "1 eV": 24, "1.25 eV": 30, "1.5 eV": 31, "2 eV": 26, "3 eV": 20, "5 eV": 10}, "colour_CIELAB": {"L*": 79, "a*": 1, "b*": 0, "C*": 1}, "sunlight_absorbed_by_an_opaque_piece_percent": 42, "daylight_through_a_10_nm_film_percent": 18, "width_of_hyperbolic_range_eV": 0.0, "absorption_of_a_small_sphere_in_water_um2_per_um3": {"400 to 700 nm": 11, "700 to 1350 nm": 4.4}, "mean_interband_ε2_from_800_to_2500_nm": 32}, "ground_state": {"method": "r²SCAN", "program": "dft", "energy_above_hull_meV_per_atom": 51, "magnetic_order": "none"}, "notes_on_the_results": {"notes": ["The free electrons' plasma energy is 4.01 eV (4.3 across c and 3.3 along c). The plasmon is given for light polarised across c, where the crystal conducts best. That polarisation's ε₁ first rises through zero at 1.06 eV, but with an ε₂ of 27 that is too damped to count as a plasmon. The lowest zero that is sharp, or has little loss, is the plasmon at 14.81 eV.", "Up to 8 eV, the mean ε₂ of the transitions between bands has a local peak of 33 at 1.4 eV. For light polarised across c, the ε₂ of the transitions between bands is already over 1 at 0.3 eV, the lowest energy that is looked at, so no onset is given. A clear window, in which it stays under 1 just above the plasmon, is looked for only where the plasmon lies under 5 eV.", "At 633 nm, depending on the polarisation, it reflects 55% across c and 59% along c, a contrast of 4 points.", "The absorption of a small sphere of it in water has no strong, clear peak between 0.5 and 5 eV, but rises to 51 μm² per μm³ by 5 eV. The sphere's plasmon needs ε₁ near −3.5 and a small ε₂.", "From 2.88 eV to 3.31 eV, ε₁ is negative for one polarisation and positive for another, and that is the widest of several such stretches. But to count as hyperbolic it has to be larger in size than ε₂ in both, and no such range is 0.05 eV wide. Within that stretch it comes nearest at 3.16 eV, where ε is −3.4 + 20i across c and 0.59 + 17i along c."]}, "run_times": {"this_property": ["r²SCAN single point with independent-particle optics (8 atoms, 384 k-points, 192-point k-mesh for the optics, 122 bands, k·p interpolation between the k-points): 2.1 min on 4 vCPUs (Intel Xeon)."]}}